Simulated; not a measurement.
{"formula": "Cu6SnGe", "space_group": "P-6m2", "property": "Mössbauer parameters", "of": {"nucleus": "119Sn"}, "method": {"name": "r²SCAN", "program": "dft", "known_error": "In our tests its isomer shifts missed 27 measured ones by 0.12 mm/s on average, and its splittings were typically a quarter off, and too large for tin(II)."}, "notes": ["The parameters are for atoms at rest. Velocities are for the γ ray of 23.87 keV.", "The isomer shift is against CaSnO₃ or SnO₂, from the density at the nucleus by a straight line that is fitted to the measured shifts of 27 sites. How well it ranks similar crystals hasn't been tested.", "The values leave out spin–orbit coupling.", "The remaining notes are on the crystal's structure and ground state.", "r²SCAN puts grey tin, the reference for Sn, about 0.1 eV per atom too far below white tin, the metal (against the real difference in Mehl et al., arXiv:2010.07168). So a metal's formation energy can be about 0.1 eV too high for each Sn atom, as our fit to measured intermetallics also finds, with a wide scatter. That changes its energy above the hull only where elemental Sn is a competing phase."], "structure": {"cell": {"a": 5.383, "c": 4.224}, "sites": [["Cu", "3j", 0.5025, 0.4975, 0], ["Cu", "3k", 0.8235, 0.1765, 0.5], ["Sn", "1a", 0, 0, 0], ["Ge", "1d", "1/3", "2/3", 0.5]], "relaxed_in": "r²SCAN", "starting_structure": "a calculated one from the Alexandria database"}, "values": {"sites": {"Sn": {"isomer_shift_mm_per_s": 1.53, "quadrupole_splitting_mm_per_s": 0}}}, "ground_state": {"method": "r²SCAN", "program": "dft", "energy_above_hull_meV_per_atom": 43, "magnetic_order": "none"}, "notes_on_the_results": {"notes": ["By Löwdin's projections, Sn's valence shell holds 1.52 s and 3.46 p electrons. These counts move charge from anions to cations, so they compare only between sites with like neighbours, and to about 0.03 electron. In a few test crystals an s electron was worth about +3.6 mm/s of shift, and a p electron −0.4.", "The remaining notes are on the crystal's structure and ground state.", "Another structure of this formula, one from the Materials Project in space group Pmm2, lies 7 meV per atom below the crystal."]}, "run_times": {"this_property": ["r²SCAN single point with electric field gradients (8 atoms, 4,275 k-points): 14 s on 16 vCPUs (AMD EPYC).", "r²SCAN single point with electric field gradients (8 atoms, 2,160 k-points): 74 s on 4 vCPUs (Intel Xeon).", "r²SCAN single point (8 atoms, 972 k-points): 62 s on 4 vCPUs (Intel Xeon).", "Together these used 13 vCPU-minutes."]}}